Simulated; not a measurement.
{"formula": "Sc2Ir6B", "space_group": "Fm-3m", "property": "relaxed structure and formation energy", "method": {"name": "r²SCAN", "program": "our DFT code", "known_error": "On alloys and other crystals with few anions or none in our tests, it missed measured formation enthalpies by 0.05 eV per atom and volumes by 1.5% on average. Its competing phases and elements may have used any of our builds. Put on one zero, their energies agreed within 0.13 meV per atom in nine of ten, but about one magnetic run in fifty ended in another state."}, "notes": ["A learned potential took the relaxation's first steps, and DFT finished it. No distortion of lower symmetry was looked for, except any that an order of spins or orbitals brings, so the crystal may be unstable against one.", "The values with spin–orbit coupling rest on a further run, with no atom moved. All the others leave it out. In our tests on six compounds, our DFT code and VASP differed by 0.01 eV per atom on average in the coupling's effect on the formation energy.", "The hull is built from a list of measured and predicted phases of these elements, in the same method. Most of those were relaxed by a learned potential and then loosely by DFT, which in a few left the potential's cell as it was.", "In our tests the cohesive energies of 22 transition metals missed by 0.4 eV per atom on average, and a compound carries its elements' errors in proportion.", "The states at the Fermi level are averaged over about 0.1 eV.", "The formation energy is relative to hcp Sc (ferromagnetic in r²SCAN, unlike the real metal; the moments lower that metal by about 40 meV per Sc atom), fcc Ir and α-rhombohedral B.", "Our list of phases has no other structure of this formula, so none was compared."], "values": {"formation_energy_eV_per_atom": -0.825, "energy_above_hull_meV_per_atom": 0, "cohesive_energy_eV_per_atom": 7.16, "band_gap_eV": 0.0, "states_at_fermi_level_per_eV_per_atom": 0.39, "unenhanced_sommerfeld_coefficient_mJ_per_K2_per_mol_of_atoms": 0.91, "density_g_per_cm3": 16.2, "volume_Å3_per_atom": 14.28, "magnetic_order": "none", "formation_energy_with_spin_orbit_eV_per_atom": -0.799, "band_gap_with_spin_orbit_eV": 0.0, "states_at_fermi_level_with_spin_orbit_per_eV_per_atom": 0.44, "dimensions_of_bonding": 3, "is_polar": false, "nearest_neighbours_Å": {"Ir–B": 2.07, "Sc–Ir": 2.83}, "neighbours": {"Sc": "12 Ir at 2.83 Å [cuboctahedron]", "Ir": "1 B at 2.07 Å, 8 Ir (4 at 2.73 and 4 at 2.93 Å) and 4 Sc at 2.83 Å", "B": "6 Ir at 2.07 Å [BIr₆ octahedron]"}, "lowest_mixture_of_other_formulas": [{"formula": "Sc2Ir5B3", "space_group": "P4/mbm", "share_of_atoms": 0.37, "formation_energy_eV_per_atom": -0.839, "structure_is_from": "our own calculations"}, {"formula": "ScIr2", "space_group": "P6_3/mmc", "share_of_atoms": 0.333, "formation_energy_eV_per_atom": -0.848, "structure_is_from": "OQMD"}, {"formula": "ScIr7", "space_group": "Fm-3m", "share_of_atoms": 0.296, "formation_energy_eV_per_atom": -0.389, "structure_is_from": "Alexandria"}], "energy_above_that_mixture_meV_per_atom": -116}, "structure": {"cell": {"a": 8.011}, "sites": [["Sc", "8c", 0.25, 0.25, 0.25], ["Ir", "24e", 0.259, 0, 0], ["B", "4a", 0, 0, 0]], "relaxed_in": "r²SCAN", "before_relaxation": {"source": "a calculated one, made by putting other elements into a structure from the Materials Project or the Crystallography Open Database and relaxing it with the learned potential PET-OMat", "space_group": "Fm-3m", "cell": {"a": 8.063}, "sites": [["Sc", "8c", 0.25, 0.25, 0.25], ["Ir", "24e", 0.2593, 0, 0], ["B", "4a", 0, 0, 0]]}}, "notes_on_the_results": {"notes": ["The ScIr₂ in the mixture lies 37 meV per atom below a measured form, which is in space group Fd-3m (COD 2310175).", "The relaxed crystal is itself among the listed phases, one from OQMD.", "No lower state came from starting with parallel spins."]}, "run_times": {"relaxation_and_ground_state": ["The learned potential PET-MAD, first guess at the structure, which DFT may not use (9 atoms): 11 s on 4 vCPUs (AMD EPYC).", "Our DFT code, r²SCAN single point, 5 runs (9 atoms): from 4 s (7×7×7 k-mesh, light settings) to 8 s (9×9×9 k-mesh) on 4 vCPUs, summing to 30 s.", "Our DFT code, r²SCAN relaxation (9 atoms, 7×7×7 k-mesh, 6 steps): 6 s on 16 vCPUs (Intel Xeon).", "Our DFT code, r²SCAN single point with band energies (9 atoms, 7×7×7 k-mesh, bands at 72 k-points): 9 s on 4 vCPUs (AMD EPYC 9R45).", "Our DFT code, r²SCAN single point with density of states (9 atoms, 5×5×5 k-mesh, 10×10×10 k-mesh for the density of states): 9 s on 4 vCPUs (AMD EPYC).", "Our DFT code, r²SCAN+SOC single point with density of states (9 atoms, 5×5×5 k-mesh, 10×10×10 k-mesh for the density of states): 15 s on 4 vCPUs (AMD EPYC 9R45).", "Together these used 6.5 vCPU-minutes."]}}